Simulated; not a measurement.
{"formula": "CuAl", "space_group": "C2/m", "property": "Raman spectrum", "method": {"name": "harmonic modes at Γ, from force constants by perturbation theory in r²SCAN", "program": "The DFT code, with our own scripts for the modes and their symmetries", "known_error": "In our tests on 8 metals, half of 23 measured Raman lines were met within 2.1%, but three were 13 to 15% off."}, "notes": ["The lines' areas aren't calculated.", "The k-points can move a metal's low modes far: in our tests a denser mesh raised one by half in one metal, and made a large imaginary one real in another.", "The remaining notes are on the crystal's structure and ground state.", "A crystal with this formula and space group has been made, but this one began from another, predicted structure, and needn't have the same arrangement of atoms."], "caution": "Some of these results are doubtful; see the notes after them.", "values": {"lines_allowed_by_symmetry": 6, "strongest_line_cm-1": null, "strongest_line_percent_of_area": null, "strongest_line_efficiency_1e-9_per_cm_per_sr": null, "total_efficiency_1e-9_per_cm_per_sr": null, "lines": [{"frequency_cm-1": 128, "symmetry": "Ag", "kinetic_energy_and_motion": "Cu 80%, Al 20%"}, {"frequency_cm-1": 144, "symmetry": "Bg", "kinetic_energy_and_motion": "Cu 98%"}, {"frequency_cm-1": 158, "symmetry": "Ag", "kinetic_energy_and_motion": "Cu 93%"}, {"frequency_cm-1": 220, "symmetry": "Bg", "kinetic_energy_and_motion": "Al 98%"}, {"frequency_cm-1": 291, "symmetry": "Ag", "kinetic_energy_and_motion": "Al 76%, Cu 24%"}, {"frequency_cm-1": 386, "symmetry": "Ag", "kinetic_energy_and_motion": "Al 97%"}], "optical_modes_by_where_symmetry_allows_them": {"Raman": "4Ag + 2Bg", "infrared": "Au + 2Bu"}}, "structure": {"cell": {"a": 9.453, "b": 2.748, "c": 4.421, "beta": 114.21}, "sites": [["Cu", "4i", 0.1305, 0, 0.3019], ["Al", "4i", 0.382, 0, 0.1982]], "relaxed_in": "r²SCAN", "starting_structure": "a calculated one from the Alexandria database"}, "ground_state": {"method": "r²SCAN", "program": "dft", "energy_above_hull_meV_per_atom": 66, "magnetic_order": "none"}, "notes_on_the_results": {"notes": ["In r²SCAN the crystal has no gap, so any laser would be in resonance.", "A separate calculation of its harmonic spectrum, by frozen waves, found no imaginary mode at its own wavevectors.", "The remaining notes are on the crystal's structure and ground state.", "The crystal lies 66 meV per atom above another structure of this formula, a measured one (COD 9017528) in space group C2/m too but with its atoms arranged differently."]}, "run_times": {"this_property": ["r²SCAN DFPT Γ-point phonons with their ground state (4 atoms, 4,096 k-points): 9.9 min on 16 vCPUs (Intel Xeon)."]}}